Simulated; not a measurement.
{"material": "amorphous Si₉₃N₇ at 2.336 g/cm³", "nominal_atomic_percent": {"N": 7.0, "Si": 93.0}, "how_its_cells_were_made": "Learned potentials (NEPs) cooled 6 melts of about 101 atoms (starting temperature 2100 to 2400 K) at 3.7 to 230 K/ps, at the stated density. Of several coolings of each, the amorphous one of lowest energy was annealed by the learned potential PET-MAD. The amorphous ones were 4 from NEP89 and 2 from the NEP fitted to PBEsol. VASP, in r²SCAN+rVV10 without spin, then relaxed each glass's atoms at 0 K. Springs hindered gas molecules from forming while it was hot. The density is an input. So fast a quench leaves far more dangling bonds than a real film has, and the composition may really crystallise or unmix.", "cell": "Number 6 of 6. One cell's values scatter about the glass's.", "atoms_in_the_cell": {"N": 6, "Si": 92}, "structure": {"method": "A learned potential's quench, last relaxed in r²SCAN+rVV10 by our DFT code.", "cubic_cell_side_angstrom": 12.378, "positions_angstrom": {"N": [[10.11, 2.31, 5.11], [4.95, 9.44, 9.28], [2.08, 6.44, 2.06], [1.55, 10.46, 12.08], [11.09, 4.2, 3.23], [7.67, 0.35, 1.75]], "Si": [[1.8, 12.11, 3.61], [8.98, 8.44, 10.02], [6.68, 0.09, 7.94], [10.01, 9.09, 4.14], [7.4, 9.74, 11.24], [2.86, 9.3, 12.21], [3.63, 10.42, 8.39], [2.99, 4.33, 9.66], [1.6, 9.18, 8.22], [10.27, 9.17, 1.75], [3.32, 0.18, 1.87], [12.0, 0.5, 0.68], [3.74, 9.15, 2.0], [11.91, 2.77, 9.75], [0.21, 3.29, 3.02], [4.16, 6.19, 10.57], [8.94, 11.93, 7.09], [0.73, 5.25, 6.69], [11.11, 5.93, 2.89], [7.1, 8.94, 6.8], [9.25, 5.55, 5.82], [11.66, 8.65, 5.7], [5.35, 12.37, 5.94], [8.55, 4.8, 11.34], [2.46, 0.97, 10.57], [5.22, 8.4, 5.5], [7.53, 7.4, 8.49], [10.24, 0.8, 4.13], [5.61, 4.55, 4.61], [9.23, 2.97, 0.31], [8.17, 3.81, 2.29], [5.45, 6.76, 3.71], [0.56, 8.18, 10.0], [6.88, 11.52, 4.42], [3.83, 10.56, 6.0], [1.08, 6.22, 0.62], [2.22, 7.26, 11.29], [4.46, 12.23, 10.28], [4.89, 10.1, 11.2], [0.75, 4.62, 8.94], [4.4, 3.13, 8.07], [0.09, 0.28, 6.82], [7.86, 1.04, 0.16], [2.54, 3.07, 11.61], [8.48, 10.26, 5.48], [5.23, 7.65, 9.07], [6.56, 10.23, 8.77], [12.25, 0.94, 2.95], [4.35, 6.92, 7.05], [0.79, 3.84, 0.69], [4.9, 10.96, 1.19], [11.15, 6.56, 6.83], [9.74, 3.8, 4.28], [2.07, 7.23, 6.89], [7.94, 9.22, 1.26], [0.76, 0.96, 9.0], [8.8, 11.59, 11.5], [0.02, 10.03, 11.34], [3.61, 3.4, 4.31], [6.3, 2.16, 9.18], [10.33, 1.43, 6.59], [7.37, 7.24, 2.39], [6.95, 11.17, 2.12], [9.89, 2.37, 8.72], [10.12, 6.56, 11.06], [10.73, 10.94, 0.32], [12.1, 10.33, 7.28], [5.47, 4.87, 6.89], [11.62, 6.44, 9.23], [9.68, 0.14, 9.6], [2.23, 0.15, 5.88], [3.82, 6.79, 1.99], [8.06, 3.75, 9.24], [1.77, 12.18, 0.07], [4.98, 5.51, 0.31], [9.16, 6.93, 3.92], [4.36, 2.24, 2.39], [5.84, 1.55, 11.4], [7.25, 5.51, 0.84], [11.79, 11.66, 9.81], [1.39, 8.18, 4.87], [6.49, 2.68, 3.41], [4.58, 3.18, 0.28], [3.82, 1.85, 6.09], [10.09, 10.29, 8.61], [11.2, 7.06, 0.8], [1.52, 4.36, 4.64], [11.46, 2.58, 12.09], [2.59, 9.93, 3.95], [7.68, 5.3, 7.54], [1.08, 6.36, 3.49], [8.0, 0.88, 3.38]]}}, "density": {"method": "It's an input.", "g_per_cm3": 2.34}, "pressure": {"method": "The static pressure at that density, in r²SCAN+rVV10 by our DFT code.", "known_error": "It was within 1.5 GPa of VASP's in 19 films. It depends on the quench, and isn't a prediction of a deposited film's stress.", "gpa": -0.1}, "thermal_conductivity": {"method": "Calculated by the harmonic theory of Allen and Feldman, in r²SCAN+rVV10 without spin, by our plane-wave PAW DFT code. That relaxed the cell's atoms again at its volume, to 0.003 eV/Å, and found its force constants by perturbation theory, at 500 eV and the k-point (¼, ¼, ¼). They were interpolated to 4×4×4 wavevectors. The long-ranged forces of the Born charges are left out in this cell, where the filled and empty levels at that k-point, which may be a defect's, lie within 0.5 eV, and the levels there are smeared by 0.05 eV. A mode's diffusivity sums its couplings to the others by the heat flux, and we gave that sum's delta function a Gaussian's standard deviation of 1.1 meV, which is four spacings of the lower half of the modes. The modes have Bose–Einstein statistics, and the structure is frozen at every temperature. Anharmonicity, the long free paths of sound waves, any electrons' heat and a film's interfaces are left out.", "known_error": "It failed its check, and can read far too low. For 17 films of silicon nitride, silicon and carbon at room temperature, it gave a median 0.7 of the measured value, and 0.4 to 1.0 for eight in ten. It told them apart no better than one constant does. Hydrogenated silicon came out at a third of the measured value, and a bulk diamond-like carbon at under a tenth. Three carbon films read 0.8 to 1.5 at room temperature, and 0.4 to 0.9 at 100 K.", "cautions": ["Some of these results are doubtful; see the notes after them."], "at_300_k_w_per_m_k": 0.77, "along_x_y_and_z_at_300_k_w_per_m_k": [0.783, 0.749, 0.779], "by_temperature_w_per_m_k": {"100 K": 0.453, "150 K": 0.602, "200 K": 0.688, "250 K": 0.739, "300 K": 0.77, "400 K": 0.805, "500 K": 0.823, "600 K": 0.833}, "notes_on_the_results": {"cautions": ["In this cell, halving or doubling the Gaussian changes the value at 100 K by 14%."]}}, "run_times": ["r²SCAN+rVV10 relaxation, perturbation theory and Allen–Feldman sums in our DFT code (98 atoms): 1,344 s on 16 vCPUs (AMD EPYC)."]}